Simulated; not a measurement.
{"formula": "YPd5Al2", "space_group": "I4/mmm", "property": "dilute substitutional solute", "of": {"solute": "Nb"}, "method": {"name": "r²SCAN supercell, relaxed in a fixed cell and corrected for its strain", "program": "dft", "known_error": "In pure non-magnetic metals, plain r²SCAN missed 22 measured heats of solution by 0.13 eV on average and up to 0.5, 32 changes of volume by 0.6 Å³ and up to 3.8, with transition metals' the worst, and 18 bindings with a vacancy by 0.07 eV and up to 0.2, and all three heats at saturation were 0.3 to 0.7 eV too high; no compound was checked."}, "notes": ["One atom of Nb took the place of one of Y or Al or Pd in a supercell of 72 atoms that repeats every 11.5 Å, and the atoms were relaxed in the fixed cell. Each of four unlike sites was calculated.", "An element's sites are numbered in the order in which the structure lists them."], "structure": {"cell": {"a": 4.111, "c": 14.871}, "sites": [["Y", "2a", 0, 0, 0], ["Pd", "2b", 0, 0, 0.5], ["Pd", "8g", 0, 0.5, 0.1448], ["Al", "4e", 0, 0, 0.2533]], "relaxed_in": "r²SCAN", "starting_structure": "a calculated one from the Materials Project"}, "values": {"replaces": "Y", "heat_of_solution_from_its_element_eV": 0.07, "chemical_potential_of_the_replaced_atom_for_that_heat_from_its_element_eV": -2.23, "heat_of_solution_at_saturation_eV": 0.29, "change_of_volume_Å3_per_solute_atom": -8.2}, "ground_state": {"method": "r²SCAN", "program": "dft", "energy_above_hull_meV_per_atom": 0, "magnetic_order": "none"}, "notes_on_the_results": {"notes": ["Its heat of solution on Y is 0.07 eV, counted from bcc Nb (space group Im-3m). That is for the growth of the host that favours the solute most, with a chemical potential, counted from the element at 0 K, of −2.23 eV for Y, in equilibrium with solid Pd₂Al from the Materials Project and solid Y₈Pd₂₄Al (structure by analogy). The heat would be 0.86 eV on Al, 1.77 eV on Pd2 and 1.88 eV on Pd1, in the growth that favours each. So those differences needn't be site preferences. The Nb prefers the site of Y to that of Al by 0.79 eV where the host is grown poorest in Y or Al, and the site of Y to that of Al by 0.35 eV where it is poorest in Pd. At saturation the heat on Y is 0.29 eV, with chemical potentials, counted from the elements at 0 K, of −0.05 eV for Nb and −2.06 eV for Y, in equilibrium with solid Pd₂Al from the Materials Project, solid NbPd₂ from the Materials Project and solid Nb₂Pd from the Materials Project. The higher the heat at saturation, the less dissolves.", "With the Nb on Y, relaxing moves the nearest atoms: 12 Pd by 0.09 Å inwards on average. The Nb stays on the site, and as nearest neighbours has 12 Pd at 2.79 to 2.90 Å. By the cell's stress and the host's bulk modulus, each atom of Nb would shrink the crystal by 8.2 Å³, or 52% of a mean atom's volume. For the fixed cell's strain, 0.02 eV has been taken off its energy there. The Nb has next to no moment.", "On Al the Nb would change the volume by +7.7 Å³, has next to no moment, and has 8 Pd at 2.63 Å and 4 Al at 2.94 Å. On Pd2 it would change the volume by +6.9 Å³, has a moment of 0.63 μB, and has 4 Al at 2.76 Å, 6 Pd at 2.80 to 2.87 Å and 2 Y at 3.04 Å. On Pd1 it would change the volume by +6.0 Å³, has a moment of 1.54 μB, and has 8 Pd at 2.95 Å and 4 Y at 3.05 Å.", "No site between the atoms was calculated. Each cell was relaxed again after the Nb had been pushed 0.3 Å off its place, so that no symmetry could hold it. That gained no more than 0.02 eV. A lower form may still have been missed. Zero-point motion and the entropy of vibrations are left out."]}, "run_times": {"this_property": ["Choice of a supercell: 2 s on 16 vCPUs (Intel Xeon).", "r²SCAN single point, 3 runs (8 atoms, 1,125 k-points): 14 to 25 s each on 4 vCPUs, summing to 55 s.", "r²SCAN single point, 8 runs (72 atoms): from 31 s (16 k-points, spin-polarised) to 8.8 min (5×5×5 k-mesh, spin-polarised) on 16 vCPUs (AMD EPYC), summing to 18 min.", "r²SCAN relaxation in a fixed cell, 14 runs (72 atoms, 16 k-points): from 22 s (4 steps) to 3.8 min (spin-polarised, 5 steps) on 16 vCPUs (AMD EPYC), summing to 17 min.", "Together these used 9.4 vCPU-hours.", "Its runs, timed or not, include those on the perfect crystal, but not any shared ones behind its elements' energies and its competing phases."]}}